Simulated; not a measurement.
{"formula": "MnZn6", "space_group": "R-3m", "property": "Bader charges", "method": {"name": "r²SCAN, with Bader's analysis of the density", "program": "our DFT code", "known_error": "In our tests on over 100 crystals, our DFT code's and VASP's mean charges of an element differed by 0.01 e in the median, and by about 0.3 e at most, in perchlorates, where our DFT code's match a calculation with all the electrons."}, "notes": ["Sites are numbered by element in the order of the structure's list, and are given only where an element's atoms differ by 0.05 e or more.", "A Bader charge is not an oxidation state: in a salt it's usually smaller, and in an alloy it also counts how the atoms share the space.", "Our own script averages the atoms' charges, and gives any maximum of the density on a bond between two like atoms of a non-metal or metalloid to those atoms.", "Electrons between the atoms, as in an electride, count as an atom's unless the density has a maximum there.", "The remaining notes are on the crystal's structure and ground state.", "r²SCAN can give a metal moments that are too large, or that the real one lacks, and can choose the wrong order."], "values": {"mean_charges_e": {"Mn": 0.48, "Zn": -0.08}, "charges_of_unlike_sites_e": {"Zn1": 0.05, "Zn2": -0.18, "Zn3": -0.11}, "mean_basin_volumes_Å3": {"Mn": 12.6, "Zn": 15.2}}, "structure": {"cell": {"a": 4.205, "c": 20.365}, "sites": [["Mn", "3a", 0, 0, 0], ["Zn", "6c", 0, 0, 0.1302], ["Zn", "6c", 0, 0, 0.2543], ["Zn", "6c", 0, 0, 0.386]], "relaxed_in": "r²SCAN", "starting_structure": "a calculated one from the Alexandria database"}, "ground_state": {"method": "r²SCAN", "program": "our DFT code", "energy_above_hull_meV_per_atom": 12, "magnetic_order": "antiferromagnetic"}, "run_times": {"this_property": ["Our DFT code, r²SCAN single point with Bader charges (14 atoms, 432 k-points, spin-polarised): 23 s on 16 vCPUs (AMD EPYC)."]}}